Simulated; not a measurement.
{"material": "amorphous SiO₂/largely crystalline HfO₂ with an oxide layer of 50% La and 50% Pm", "family": "dipole layers between amorphous silica and largely crystalline hafnia", "design": {"dopant": "La", "codopant": "Pm", "share": 50}, "added_cations_1e14_per_cm2": {"La": 3.63, "Pm": 3.63}, "method": "Learned potentials made this structure. NEP89 quenched the two films, and PET-MAD relaxed them, and then, with every mass set to 25 u, melted the middle of the stack at 5000 K, held it at 3200 K for 4.5 ps, cooled it to 1400 K in 9 ps and then to 100 K, and relaxed it. r²SCAN in our DFT code at 500 eV (PAW, Γ point, dipole correction) then relaxed it for up to 12 steps, towards 0.12 eV/Å. Atoms tagged 0 stayed where the potentials put them, and those tagged 2 moved as one body. The undoped stacks' and crystalline oxides' values were calculated beforehand in our DFT code, with the same PAW files. A threshold shift is the vacuum step of a blank, which is the same stack with a layer of HfO₂, less this stack's. The learned potential is poor for open 4f shells, so it melted La in place of Pm, and only the DFT relaxation tells the two apart. There Pm is trivalent, with its 4f electrons held in the core, so their levels are left out of the gap.", "check_against_measurements": "This method missed its check: for six elements, differences between mean shifts were 0.32 V off, where 0.25 was allowed and predicting no change gives 0.44. That supports a large change's direction, and not its size. The other quantities are unchecked. No measured shift was compared for Pm.", "limits": "There is no silicon channel, gate metal or fixed charge, and the layer was put at the interface by hand. The potentials have no explicit long-range electrostatics. PET-MAD's energies favour large dipoles more than r²SCAN's do, so it probably exaggerates differences between layers. The slab's free faces can set its gap. The melt's height is fixed by an assumed volume for each oxide, which the added thickness mostly repeats.", "note": "This is one small glass. Its step scatters from glass to glass by 0.6 to 1.2 V, depending on the layer, so only the mean of many is a prediction. A state's shares are as our DFT code divides it among the atoms, and another division would give other shares.", "caution": "Some of these results are doubtful; see the notes after them.", "zero_of_the_shifts": "The blank only adds HfO₂ to HfO₂, which should shift nothing, yet its vacuum step lies 0.26 ± 0.05 V from that of the stack with no layer, for an unknown cause. So the zero of these shifts is unsure by about that much, and those from the blank were mostly more negative than the measured ones.", "threshold_shift_of_all_cells_V": {"mean": -0.675, "standard_error": 0.064, "cells": 128, "mean_from_the_stack_with_no_layer": -0.411}, "r2SCAN": {"vacuum_step_hafnia_less_silica_eV": 0.33, "slab_gap_eV": 3.688, "highest_filled_state_shares": {"O": 0.95, "Si": 0.0, "Hf": 0.04, "La": 0.01, "Pm": 0.0}, "lowest_empty_state_shares": {"O": 0.68, "Si": 0.19, "Hf": 0.0, "La": 0.02, "Pm": 0.1}, "threshold_shift_V": -1.712, "largest_force_left_eV_per_angstrom": 0.943, "dopants": {"La": {"effective_coordination_number": 5.28, "oxygen_bond_angstrom": 2.434, "share_of_its_oxygens_on_Si": 0.3, "share_of_its_oxygens_on_Hf": 0.6}, "Pm": {"effective_coordination_number": 5.07, "oxygen_bond_angstrom": 2.353, "share_of_its_oxygens_on_Si": 0.58, "share_of_its_oxygens_on_Hf": 0.37}}, "Si_O_Si_bridges": 43, "oxygens_on_one_Si": 10, "O_O_bonds": 0}, "structure_from_the_learned_potentials": {"cell_angstrom": [10.5, 10.5, 29.0], "elements": "O O O O O O O O Si O Si O O O Si O Si O O Si O Si O O Si Si Si O O O Si O O O Si O Si O O O Si O O O O O O O O Si Si Si Si O Si O O O O Si O O Si O Si O Si O O O Si Si Hf O O Hf Hf O O O O Hf O O O O O Hf O Hf O O O O Hf O O Hf O Hf O Hf O O O O O O Hf O O O O Hf Hf Hf O Hf O O Hf O O O Hf O Hf O O O Hf Hf O O Hf O Hf O O O Hf O Hf O La O Pm O Pm Pm La La O O Pm O O O La O O O O O", "tags": "00101010110110110010100000011110010101010110100010100010111100111010101121212222121221211112112121121212221122221211212211212212212211211112121111111111111111111111", "positions_angstrom": [[5.346, 7.885, 5.397], [6.791, 5.822, 5.798], [8.441, 1.024, 12.529], [0.037, 2.566, 6.613], [0.409, 9.913, 10.686], [3.437, 4.273, 8.032], [6.728, 7.57, 14.42], [1.665, 0.792, 5.645], [7.828, 8.442, 10.425], [8.853, 1.84, 10.008], [1.586, 2.216, 6.407], [7.281, 4.963, 9.842], [0.6, 10.13, 13.586], [2.336, 8.826, 7.143], [7.679, 0.889, 9.418], [1.652, 3.481, 9.701], [7.77, 0.373, 6.246], [4.191, 5.452, 5.774], [9.332, 7.818, 10.158], [1.474, 7.513, 7.62], [5.441, 3.756, 11.289], [8.383, 5.905, 6.067], [7.542, 0.557, 7.841], [5.347, 9.317, 7.593], [9.937, 8.491, 5.857], [5.214, 8.133, 8.708], [2.143, 9.734, 5.782], [4.137, 8.091, 9.87], [7.527, 8.185, 12.014], [6.71, 7.91, 9.424], [3.575, 0.764, 13.036], [5.153, 6.782, 7.793], [8.458, 3.424, 7.932], [4.881, 1.273, 12.121], [2.932, 2.97, 8.847], [6.328, 1.609, 9.929], [5.375, 6.476, 6.196], [6.652, 5.763, 12.367], [8.534, 5.994, 7.692], [2.691, 10.282, 12.064], [9.028, 3.075, 6.434], [7.975, 3.513, 11.97], [10.441, 2.898, 11.714], [8.937, 9.77, 5.947], [3.077, 4.234, 15.258], [9.098, 7.178, 5.32], [3.725, 9.862, 5.341], [1.899, 6.135, 6.84], [1.336, 5.054, 11.76], [8.52, 4.809, 8.803], [7.519, 6.955, 13.148], [2.922, 4.879, 6.601], [5.168, 9.394, 5.965], [10.449, 7.977, 7.312], [10.28, 0.357, 14.895], [0.84, 8.941, 5.078], [7.858, 10.02, 10.23], [9.97, 1.93, 14.658], [2.763, 1.999, 13.658], [0.558, 4.098, 10.72], [6.382, 10.398, 5.532], [2.355, 1.893, 7.793], [1.186, 9.72, 12.147], [3.901, 2.239, 9.855], [8.936, 2.216, 11.611], [8.192, 1.866, 5.738], [5.161, 2.211, 10.826], [2.261, 3.598, 5.809], [1.36, 7.5, 9.288], [8.988, 4.465, 5.583], [0.36, 8.277, 10.354], [6.892, 4.515, 11.357], [3.999, 2.435, 23.497], [9.404, 7.708, 20.047], [2.71, 4.188, 23.867], [5.603, 7.587, 18.413], [1.334, 4.187, 22.397], [0.212, 9.437, 22.1], [7.991, 5.93, 21.906], [7.986, 9.432, 21.906], [8.969, 9.887, 15.063], [3.996, 9.435, 23.497], [10.343, 4.282, 16.216], [5.465, 5.936, 22.099], [5.15, 7.685, 23.918], [6.895, 4.189, 20.182], [2.738, 9.435, 21.914], [5.611, 4.214, 18.53], [4.385, 2.559, 18.214], [0.336, 4.233, 18.154], [6.933, 2.35, 18.221], [7.956, 7.684, 23.858], [6.879, 0.699, 20.255], [4.376, 5.81, 18.22], [1.333, 7.688, 22.399], [1.632, 7.696, 20.258], [2.705, 0.685, 23.868], [2.909, 9.491, 19.906], [1.597, 5.884, 18.324], [4.002, 5.935, 23.495], [9.401, 0.67, 19.921], [6.585, 4.187, 22.392], [4.132, 0.616, 19.919], [10.396, 7.688, 23.922], [5.152, 4.186, 23.919], [2.708, 7.688, 23.87], [1.564, 0.714, 20.189], [1.63, 4.172, 20.239], [9.244, 9.435, 23.49], [2.742, 5.939, 21.913], [0.214, 2.438, 22.101], [5.46, 9.437, 22.102], [4.26, 10.444, 14.24], [9.246, 2.436, 23.49], [5.578, 0.75, 18.533], [0.334, 0.662, 18.366], [5.148, 0.686, 23.921], [2.921, 2.511, 19.765], [7.954, 0.688, 23.855], [10.395, 0.686, 23.919], [0.42, 7.694, 18.522], [6.662, 9.434, 18.315], [7.957, 4.189, 23.867], [6.862, 7.659, 20.224], [6.578, 0.687, 22.389], [7.988, 2.444, 21.906], [8.223, 9.417, 19.762], [0.217, 5.938, 22.106], [10.399, 4.185, 23.921], [4.115, 7.876, 19.716], [1.331, 0.687, 22.397], [9.246, 5.934, 23.492], [9.526, 2.245, 17.943], [1.575, 2.492, 18.216], [6.58, 7.687, 22.389], [4.143, 4.172, 20.08], [2.975, 5.861, 19.785], [6.916, 6.016, 18.192], [1.79, 9.453, 18.268], [2.74, 2.433, 21.915], [8.284, 6.0, 19.726], [5.462, 2.437, 22.101], [8.297, 2.395, 19.75], [9.388, 4.191, 19.633], [8.167, 2.949, 16.064], [4.305, 0.19, 17.096], [6.911, 10.35, 13.815], [8.96, 6.494, 13.68], [3.204, 6.649, 11.522], [1.138, 3.765, 14.209], [4.334, 2.283, 15.75], [9.175, 7.508, 15.791], [4.643, 7.92, 16.666], [0.772, 0.305, 16.204], [2.8, 9.222, 16.005], [5.888, 4.097, 16.404], [9.868, 4.75, 9.766], [9.628, 9.382, 18.165], [4.681, 5.999, 15.342], [0.75, 7.805, 16.425], [6.581, 1.578, 15.172], [1.149, 8.044, 11.84], [9.545, 6.221, 18.019], [3.553, 6.916, 13.576]]}, "structure_after_r2SCAN": {"cell_angstrom": [10.5, 10.5, 29.0], "elements": "O O O O O O O O Si O Si O O O Si O Si O O Si O Si O O Si Si Si O O O Si O O O Si O Si O O O Si O O O O O O O O Si Si Si Si O Si O O O O Si O O Si O Si O Si O O O Si Si Hf O O Hf Hf O O O O Hf O O O O O Hf O Hf O O O O Hf O O Hf O Hf O Hf O O O O O O Hf O O O O Hf Hf Hf O Hf O O Hf O O O Hf O Hf O O O Hf Hf O O Hf O Hf O O O Hf O Hf O La O Pm O Pm Pm La La O O Pm O O O La O O O O O", "tags": "00101010110110110010100000011110010101010110100010100010111100111010101121212222121221211112112121121212221122221211212211212212212211211112121111111111111111111111", "positions_angstrom": [[5.346, 7.885, 5.397], [6.791, 5.822, 5.798], [8.344, 1.185, 12.654], [0.037, 2.566, 6.613], [0.728, 9.953, 10.182], [3.437, 4.273, 8.032], [7.376, 7.622, 14.273], [1.665, 0.792, 5.645], [7.829, 8.593, 10.31], [8.924, 1.84, 10.057], [1.586, 2.216, 6.407], [7.29, 5.008, 9.829], [0.698, 10.493, 12.902], [2.336, 8.826, 7.143], [7.686, 1.026, 9.38], [1.615, 3.448, 9.657], [7.77, 0.373, 6.246], [4.191, 5.452, 5.774], [9.342, 8.055, 9.948], [1.474, 7.513, 7.62], [5.44, 3.852, 11.272], [8.383, 5.905, 6.067], [7.542, 0.557, 7.841], [5.347, 9.317, 7.593], [9.937, 8.491, 5.857], [5.214, 8.133, 8.708], [2.143, 9.734, 5.782], [4.144, 8.011, 9.864], [7.638, 8.245, 11.882], [6.738, 7.972, 9.34], [3.852, 0.726, 12.669], [5.153, 6.782, 7.793], [8.458, 3.424, 7.932], [5.17, 1.224, 11.823], [2.932, 2.97, 8.847], [6.425, 1.996, 9.653], [5.375, 6.476, 6.196], [6.685, 5.859, 12.345], [8.534, 5.994, 7.692], [3.004, 10.165, 11.736], [9.028, 3.075, 6.434], [7.973, 3.587, 11.958], [10.435, 3.006, 11.682], [8.937, 9.77, 5.947], [3.49, 4.326, 14.534], [9.098, 7.178, 5.32], [3.725, 9.862, 5.341], [1.899, 6.135, 6.84], [1.439, 5.086, 11.658], [8.52, 4.809, 8.803], [7.83, 6.96, 12.886], [2.922, 4.879, 6.601], [5.168, 9.394, 5.965], [10.449, 7.977, 7.312], [10.695, 0.442, 14.421], [0.84, 8.941, 5.078], [7.665, 10.186, 10.27], [10.365, 2.027, 14.278], [2.975, 1.972, 13.14], [0.569, 4.153, 10.65], [6.382, 10.398, 5.532], [2.355, 1.893, 7.793], [1.429, 9.85, 11.679], [3.916, 2.272, 9.845], [8.934, 2.272, 11.652], [8.192, 1.866, 5.738], [5.263, 2.34, 10.682], [2.261, 3.598, 5.809], [1.382, 7.374, 9.247], [8.988, 4.465, 5.583], [0.399, 8.338, 10.148], [6.894, 4.593, 11.345], [4.793, 2.647, 22.656], [10.137, 7.894, 19.313], [3.504, 4.4, 23.026], [6.333, 7.797, 17.575], [2.127, 4.399, 21.556], [1.005, 9.65, 21.26], [8.785, 6.142, 21.066], [8.779, 9.644, 21.065], [9.428, 9.962, 14.715], [4.79, 9.647, 22.657], [10.789, 4.59, 15.464], [6.258, 6.148, 21.258], [5.944, 7.897, 23.077], [7.651, 4.474, 19.408], [3.531, 9.648, 21.074], [6.344, 4.417, 17.793], [5.166, 2.699, 17.472], [1.028, 4.416, 17.412], [7.703, 2.717, 17.554], [8.749, 7.896, 23.018], [7.684, 0.878, 19.366], [5.083, 5.985, 17.354], [2.126, 7.9, 21.558], [2.416, 7.825, 19.448], [3.498, 0.898, 23.028], [3.832, 9.839, 18.93], [2.324, 6.066, 17.482], [4.795, 6.147, 22.654], [10.203, 0.861, 19.179], [7.378, 4.399, 21.551], [5.016, 0.947, 19.31], [11.19, 7.9, 23.081], [5.946, 4.398, 23.079], [3.501, 7.9, 23.029], [2.387, 0.96, 19.311], [2.371, 4.349, 19.374], [10.038, 9.647, 22.649], [3.535, 6.151, 21.073], [1.008, 2.65, 21.26], [6.254, 9.65, 21.261], [4.543, 10.556, 13.964], [10.04, 2.648, 22.65], [6.394, 0.928, 17.691], [1.078, 0.817, 17.619], [5.941, 0.899, 23.081], [3.703, 2.697, 18.969], [8.748, 0.9, 23.014], [11.188, 0.898, 23.078], [1.114, 7.892, 17.855], [7.413, 9.591, 17.452], [8.751, 4.401, 23.027], [7.61, 7.854, 19.374], [7.371, 0.899, 21.549], [8.782, 2.656, 21.066], [8.961, 9.608, 18.948], [1.01, 6.15, 21.265], [11.192, 4.397, 23.08], [4.86, 8.054, 18.88], [2.125, 0.899, 21.556], [10.04, 6.146, 22.652], [10.309, 2.466, 17.21], [2.419, 2.7, 17.267], [7.374, 7.899, 21.548], [4.902, 4.399, 19.263], [3.694, 6.104, 18.947], [7.634, 6.172, 17.351], [2.359, 9.557, 17.56], [3.533, 2.645, 21.074], [8.981, 6.179, 18.956], [6.255, 2.65, 21.26], [9.122, 2.592, 18.992], [10.162, 4.382, 18.931], [8.541, 2.977, 15.388], [4.632, -0.006, 17.068], [7.246, 10.114, 14.055], [9.236, 6.303, 13.04], [3.106, 6.811, 11.506], [1.46, 3.721, 13.684], [4.427, 2.367, 15.327], [9.866, 7.208, 15.182], [5.317, 8.129, 15.889], [1.43, 0.4, 15.488], [3.31, 9.139, 15.418], [6.402, 4.172, 15.586], [9.886, 4.818, 9.725], [10.326, 9.578, 17.435], [5.112, 6.055, 14.813], [1.345, 7.898, 15.702], [6.764, 1.262, 15.49], [1.144, 8.174, 11.651], [10.285, 6.332, 17.351], [3.72, 7.429, 13.444]]}, "notes_on_the_results": {"known_limit": "Where our DFT code holds a lanthanide's 4f shell in the core, it uses pslibrary's PAW files with an added f projector. That projector was set by agreement with VASP, so a repeat in VASP isn't wholly independent. "}, "run_times": ["melt and quench of 2 cells with the learned potential PET-MAD, 64 runs (164 atoms): 2,078 to 4,706 s each on 4 vCPUs (AMD EPYC, Intel Xeon).", "r²SCAN relaxation in our DFT code, 128 runs (164 atoms): 149 to 1,070 s each on 16 vCPUs (AMD EPYC, Intel Xeon).", "HSE06 single point in our DFT code, 4 runs (164 atoms): 526 to 915 s each on 16 vCPUs (AMD EPYC, Intel Xeon)."]}